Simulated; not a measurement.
{"formula": "Ca4Ru2O9", "space_group": "P2_1/c", "property": "surface energy and band edges", "of": {"face": "(1 0 -1)", "terminations": ["3 O, with CaRu2 at 0.44 Å beneath it as cut", "O, with Ca3O at 0.19 Å beneath it as cut"]}, "method": {"name": "r²SCAN on a slab, with HSE06 for the band edges that are marked so", "program": "dft", "known_error": "Magnets with a gap are untested, and on ten faces of other crystals ionisation energies were on average 0.8 eV too low in r²SCAN and 0.4 eV off in HSE06, and up to 1.7 and 1.1 too low."}, "notes": ["The slab was started in the crystal's magnetic order, and no other was tried at the face.", "The band edges are the crystal's own, and leave out the face's states in the gap, which either side may hold.", "The moments are sizes, for each element's outermost atoms, however deep those lie. Each is within a sphere whose radius is about 0.4 of its atom's shortest bond, so a change in that bond at the face changes the value by that alone.", "The cut breaks 21.4 Ca–O (2.23 to 2.91 Å) and 4.3 Ru–O (1.88 to 2.05 Å) bonds per nm², for the two new faces together.", "The slab's two sides differ, so its energy and stress are their means, and any pair of numbers is in the order of the terminations.", "The slab's atoms weren't shaken in DFT, so any distortion that orders the orbitals at the face may have been missed. In our tests with a U on six faces whose ions have a choice of orbitals, shaking lowered two surface energies, by 12 and 23%.", "The slab is bare and stoichiometric. A learned potential (PET-OMat) chose its cut and starting positions, from which r²SCAN relaxed it, with its middle held. A reconstruction may have been missed.", "The remaining notes are on the crystal's structure and ground state.", "r²SCAN can choose the wrong magnetic order, or give one to a crystal that really has none."], "caution": "The crystal's structure or ground state is in some doubt; see the notes after the results.", "values": {"mean_surface_energy_J_per_m2": 1.22, "ionisation_energy_eV": [5.1, 4.27], "electron_affinity_eV": [3.8, 2.98], "ionisation_energy_hse06_eV": [6.02, 5.24], "electron_affinity_hse06_eV": [3.46, 2.68], "filled_surface_states_above_valence_top_eV": 0.57, "empty_surface_states_below_conduction_bottom_eV": 0.14, "mean_tensile_surface_stress_averaged_over_directions_N_per_m": 0.4, "outer_atoms_move_out_from_slab_middle_A": [{"O": {"least": -0.42, "greatest": 0.14}}, {"O": 0.0}], "moment_within_spheres_of_topmost_atoms_μB": [{"Ru": 1.24}, {"Ru": 1.46}], "their_moment_within_spheres_in_the_crystal_μB": [{"Ru": 1.45}, {"Ru": 1.45}]}, "structure": {"cell": {"a": 13.525, "b": 5.683, "c": 9.541, "beta": 90.92}, "sites": [["Ca", "2a", 0, 0, 0], ["Ca", "2b", 0.5, 0, 0], ["Ca", "4e", 0.0799, 0.0596, 0.332], ["Ca", "4e", 0.2553, 0.5631, 0.512], ["Ca", "4e", 0.4085, 0.059, 0.6641], ["Ru", "4e", 0.1689, 0.5033, 0.1734], ["Ru", "4e", 0.3299, 0.0064, 0.3395], ["O", "4e", 0.0588, 0.1767, 0.6091], ["O", "4e", 0.0938, 0.717, 0.6499], ["O", "4e", 0.1291, 0.0395, 0.8594], ["O", "4e", 0.2151, 0.535, 0.9709], ["O", "4e", 0.2503, 0.2043, 0.2009], ["O", "4e", 0.2847, 0.7062, 0.2363], ["O", "4e", 0.3679, 0.2175, 0.9349], ["O", "4e", 0.4049, 0.6815, 0.966], ["O", "4e", 0.4403, 0.0367, 0.2191]], "relaxed_in": "r²SCAN", "starting_structure": "a guess, made by putting other elements into another crystal's structure, and relaxing or resizing it with learned potentials", "slab": {"atoms": 180, "thickness_A": 23.6, "surface_cell": {"a": 5.68, "b": 16.43, "gamma": 90.0}}}, "ground_state": {"method": "r²SCAN", "program": "dft", "energy_above_hull_meV_per_atom": 0, "magnetic_order": "antiferromagnetic"}, "notes_on_the_results": {"notes": ["Another cut of this face gives 1.12 J/m², as the mean of its two sides.", "The remaining notes are on the crystal's structure and ground state.", "Without a U, the gap in r²SCAN of a compound with moments on an open d shell can be several times too narrow.", "The ground state leaves out spin–orbit coupling, which is strong on Ru, and can change or remove the moments, and with them the order and any gap."]}, "run_times": {"this_property": ["The learned potential PET-OMat, first guess at the structure, which DFT may not use (60 atoms): 15 s on 4 vCPUs (AMD EPYC).", "The learned potential PET-OMat, screening and relaxations of candidate slabs, 7 runs: from 10 s (at most 96 atoms) to 32 min (at most 200 atoms, 12 faces) on 16 vCPUs (AMD EPYC), summing to 47 min.", "r²SCAN single point, 25 runs (spin-polarised): from 36 s (60 atoms, 6 k-points, cell with vacuum) to 18 min (180 atoms, 15 k-points, cell with vacuum) on 16 vCPUs (AMD EPYC), summing to 2.0 h.", "r²SCAN single point, 2 runs (180 atoms, 40 k-points, spin-polarised, cell with vacuum): 12 to 30 min each on 32 vCPUs.", "r²SCAN relaxation in a fixed cell, 10 runs (spin-polarised, cell with vacuum): from 47 s (60 atoms, 6 k-points, 5 steps) to 14 min (180 atoms, 8 k-points, 6 steps) on 16 vCPUs, summing to 64 min.", "r²SCAN single point with band energies, 6 runs (spin-polarised): from 32 s (60 atoms, 12 k-points, bands at 1 k-point) to 31 min (180 atoms, 15 k-points, bands at 22 k-points, cell with vacuum) on 16 vCPUs (AMD EPYC), summing to 1.7 h.", "HSE06 single point with band energies (60 atoms, 8 k-points, bands at 2 k-points, spin-polarised): 1.8 min on 32 vCPUs (AMD EPYC).", "HSE06 single point, 5 runs (spin-polarised, cell with vacuum): from 3.9 min (60 atoms, 6 k-points) to 17 min (120 atoms, 6 k-points) on 16 vCPUs (AMD EPYC), summing to 42 min.", "Together these used 123 vCPU-hours.", "These runs were for 6 cuts of its faces together."]}}